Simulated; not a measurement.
{"formula": "NaTmS2", "space_group": "R-3m", "property": "Seebeck coefficient against doping and temperature", "of": {"carriers": "holes"}, "method": {"name": "Boltzmann equation at a constant relaxation time, on r²SCAN's bands with spin–orbit coupling", "program": "VASP 6.6.1 and BoltzTraP2 26.3.1", "known_error": "In our only tests with gaps over 1 eV in r²SCAN, on three oxides and TiCoSb, whose gaps reach 2.2 eV, it fell short of all 14 measured coefficients, typically by a third."}, "notes": ["The bands are VASP's, with its own PAW files, since our DFT code can't give spin–orbit coupling with the PAW files that we made to hold 4f in the core. So their gap without the coupling can differ from the ground state's.", "BoltzTraP2 interpolated the bands from 242 k-points that symmetry leaves distinct, and misses further points near the edges by about 1 meV.", "Each mass is that of one parabolic band with as many holes and the same conductivity or Seebeck coefficient.", "The values without an axis are for grains of all orientations side by side.", "While one sign of carrier conducts, the coefficient depends on how the relaxation time changes with energy, and not on its length. The second set of values has scattering in proportion to the density of states, which in doped crystals missed measurements by more, nearly always falling short, and sometimes had the wrong sign.", "Doping only moves the Fermi level in the static crystal's bands, which is crude at 10²¹ per cm³. Phonon drag and polarons are left out, and whether the crystal can be so doped or so heated isn't calculated.", "The remaining notes are on the crystal's structure and ground state.", "Tm is calculated as trivalent, with its 4f electrons held in the core, so their moment and levels are left out. Its PAW file is pslibrary's, regenerated with an added f projector that was set by agreement with VASP.", "Tm's empty 4f level may really lie below the conduction band, and narrow the gap.", "The gap in r²SCAN is usually too narrow, unless a real 4f level lies inside it."], "caution": "The crystal's structure or ground state is in some doubt; see the notes after the results.", "values": {"net_doping_per_cm3": [1e+18, 1e+19, 1e+20, 1e+21], "seebeck_coefficient_microvolt_per_K": {"300 K": [508, 316, 160, 82], "600 K": [664, 467, 282, 138], "900 K": [743, 545, 351, 177]}, "seebeck_coefficient_with_scattering_by_density_of_states_microvolt_per_K": {"300 K": [414, 222, 64, 42], "600 K": [542, 345, 164, 74], "900 K": [628, 430, 241, 106]}, "seebeck_coefficient_by_axis_microvolt_per_K": {"a": {"300 K": [505, 312, 155, 77], "600 K": [655, 458, 274, 134], "900 K": [737, 539, 346, 176]}, "c": {"300 K": [549, 358, 213, 103], "600 K": [727, 529, 338, 156], "900 K": [777, 579, 382, 186]}}, "conductivity_over_relaxation_time_1e18_per_ohm_m_s": {"300 K": [0.031, 0.3, 2.6, 18], "600 K": [0.023, 0.23, 2.2, 18], "900 K": [0.02, 0.2, 1.9, 18]}, "conductivity_over_relaxation_time_by_axis_1e18_per_ohm_m_s": {"a": {"300 K": [0.043, 0.42, 3.5, 23], "600 K": [0.03, 0.3, 2.8, 23], "900 K": [0.025, 0.25, 2.4, 22]}, "c": {"300 K": [0.007, 0.07, 0.69, 10], "600 K": [0.0084, 0.084, 0.87, 10], "900 K": [0.0092, 0.092, 0.93, 9.8]}}, "fermi_level_below_the_valence_band_top_eV": {"300 K": [-0.08, -0.02, 0.05, 0.19], "600 K": [-0.25, -0.13, 0.0, 0.17], "900 K": [-0.44, -0.26, -0.08, 0.14]}, "conductivity_mass_in_electron_masses": {"300 K": [0.91, 0.94, 1.1, 1.5], "600 K": [1.2, 1.2, 1.3, 1.5], "900 K": [1.4, 1.4, 1.5, 1.6]}, "seebeck_mass_in_electron_masses": {"300 K": [1.1, 1.2, 1.4, 2.9], "600 K": [1.9, 1.9, 2.0, 2.7], "900 K": [2.3, 2.3, 2.4, 2.6]}, "highest_power_factor_over_relaxation_time_1e10_W_per_m_K2_s": {"300 K": 12, "600 K": 35, "900 K": 56}, "doping_at_that_power_factor_per_cm3": {"300 K": 1e+21, "600 K": 1e+21, "900 K": 1e+21}, "seebeck_coefficient_at_that_power_factor_microvolt_per_K": {"300 K": 82, "600 K": 138, "900 K": 177}, "with_a_coefficient_of_at_least_100_microvolt_per_K": {"highest_power_factor_over_relaxation_time_1e10_W_per_m_K2_s": {"300 K": 10}, "doping_at_that_power_factor_per_cm3": {"300 K": 5e+20}, "seebeck_coefficient_at_that_power_factor_microvolt_per_K": {"300 K": 100}}, "gap_of_these_bands_eV": 2.68}, "structure": {"cell": {"a": 3.912, "c": 19.817}, "sites": [["Na", "3a", 0, 0, 0], ["Tm", "3b", 0, 0, 0.5], ["S", "6c", 0, 0, 0.2418]], "relaxed_in": "r²SCAN", "starting_structure": "a measured one from the Crystallography Open Database"}, "ground_state": {"method": "r²SCAN", "program": "our DFT code", "energy_above_hull_meV_per_atom": 0, "magnetic_order_without_4f_moments": "none"}, "notes_on_the_results": {"notes": ["The bands have a gap of 2.68 eV, against a gap of 2.75 eV without spin–orbit coupling. The 4f electrons of Tm are held in the core. That leaves out their moments, which would scatter the carriers, and their levels, which may lie in the gap and trap them.", "Within 0.3 eV of their top, the valence bands have maxima at Γ (one valley), at Γ (one valley, 0.08 eV lower) and at Γ (one valley, 0.26 eV lower).", "The highest power factor is sought among the dopings of 10¹⁷ to 10²¹ per cm³ that give the coefficient the carriers' own sign, and leave the Fermi level within 0.5 eV of the gap. At 300, 600 and 900 K it is still rising at one of those limits. At 300 K its coefficient is under 100 μV/K in size, so the carriers' own conduction of heat would leave a poor thermoelectric.", "The remaining notes are on the crystal's structure and ground state.", "Learned potentials relaxed some other structures of this formula and put them higher, and DFT didn't calculate them, so one may still be lower."]}, "run_times": {"this_property": ["VASP, r²SCAN single point, 2 runs (4 atoms): 28 s (64 k-points, light settings) and 70 s (256 k-points) on 4 vCPUs (AMD EPYC).", "VASP, r²SCAN single point with band energies (4 atoms, 108 k-points, bands at 96 k-points): 2.1 min on 4 vCPUs (AMD EPYC).", "VASP, r²SCAN+SOC single point with band energies, 3 runs (4 atoms, 108 k-points): from 3.5 min (bands at 58 k-points) to 6.3 min (bands at 149 k-points) on 16 vCPUs (AMD EPYC), summing to 15 min.", "BoltzTraP2, band interpolation and Boltzmann transport (4 atoms, 4 bands, 242 irreducible k-points): 6 s on 4 vCPUs (Intel Xeon).", "BoltzTraP2, band interpolation and search for valleys (4 atoms, 4 bands, 242 irreducible k-points): 4 s on 4 vCPUs (Intel Xeon).", "Together these used 4.2 vCPU-hours."]}}